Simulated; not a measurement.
{"formula": "MoRu", "space_group": "Cmmm", "property": "relaxed structure and formation energy", "method": {"name": "r²SCAN", "program": "dft", "known_error": "On alloys and other crystals with few anions or none in our tests, it missed measured formation enthalpies by 0.05 eV per atom and volumes by 1.5% on average. Its competing phases and elements may have used any of our builds. Put on one zero, their energies agreed within 0.13 meV per atom in nine of ten, but about one magnetic run in fifty ended in another state."}, "notes": ["A learned potential took the relaxation's first steps, and DFT finished it. No distortion of lower symmetry was looked for, except any that an order of spins or orbitals brings, so the crystal may be unstable against one.", "The hull is built from a list of measured and predicted phases of these elements, in the same method. Most of those were relaxed by a learned potential and then loosely by DFT, which in a few left the potential's cell as it was.", "In our tests the cohesive energies of 22 transition metals missed by 0.4 eV per atom on average, and a compound carries its elements' errors in proportion.", "The states at the Fermi level are averaged over about 0.1 eV.", "The formation energy is relative to bcc Mo and hcp Ru."], "values": {"formation_energy_eV_per_atom": 0.013, "energy_above_hull_meV_per_atom": 47, "cohesive_energy_eV_per_atom": 5.95, "band_gap_eV": 0.0, "states_at_fermi_level_per_eV_per_atom": 0.47, "unenhanced_sommerfeld_coefficient_mJ_per_K2_per_mol_of_atoms": 1.1, "density_g_per_cm3": 11.19, "volume_Å3_per_atom": 14.62, "magnetic_order": "none", "dimensions_of_bonding": 3, "is_polar": false, "nearest_neighbours_Å": {"Mo–Mo": 2.5, "Mo–Ru": 2.7}, "neighbours": {"Mo": "3 Mo (1 at 2.50 and 2 at 2.87 Å) and 8 Ru at 2.70 Å", "Ru": "8 Mo at 2.70 Å and 5 Ru (2 at 2.87, 1 at 2.89 and 2 at 3.07 Å)"}, "lowest_mixture_of_other_formulas": [{"formula": "MoRu3", "space_group": "P6_3/mmc", "share_of_atoms": 0.667, "formation_energy_eV_per_atom": -0.05, "structure_is_from": "the Materials Project"}, {"formula": "Mo", "share_of_atoms": 0.333}], "energy_above_that_mixture_meV_per_atom": 47}, "measured": ["Measured on Mo0.5Ru0.5 (alloy): band gap 0 eV (a metal, no gap)."], "structure": {"cell": {"a": 6.055, "b": 6.733, "c": 2.869}, "sites": [["Mo", "4g", 0.2062, 0, 0], ["Ru", "4j", 0, 0.2855, 0.5]], "relaxed_in": "r²SCAN", "before_relaxation": {"source": "a calculated one from the Alexandria database", "space_group": "Cmmm", "cell": {"a": 6.132, "b": 6.77, "c": 2.878}, "sites": [["Mo", "4g", 0.2065, 0, 0], ["Ru", "4j", 0, 0.2864, 0.5]]}}, "notes_on_the_results": {"notes": ["Another structure of this formula, one from the Materials Project in space group P-6m2, lies 83 meV per atom above the crystal.", "No lower state came from starting with parallel spins."]}, "run_times": {"relaxation_and_ground_state": ["The learned potential PET-MAD, first guess at the structure, which DFT may not use (4 atoms): 19 s on 4 vCPUs (AMD EPYC).", "r²SCAN single point, 4 runs (4 atoms): from 6 s (576 k-points, spin-polarised, light settings) to 9 s (576 k-points, light settings) on 4 vCPUs, summing to 28 s.", "r²SCAN relaxation (4 atoms, 640 k-points, 7 steps): 9 s on 4 vCPUs (AMD EPYC 9R45).", "r²SCAN relaxation (4 atoms, 3,630 k-points, 6 steps): 19 s on 16 vCPUs (Intel Xeon Platinum 8375C).", "r²SCAN single point with band energies (4 atoms, 784 k-points, bands at 553 k-points): 8 s on 4 vCPUs (Intel Xeon 6975P-C).", "Together these used 9.3 vCPU-minutes."]}}